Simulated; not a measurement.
{"formula": "LiClO4", "space_group": "Pnma", "property": "relaxed structure and ground state", "method": {"name": "LAK", "program": "VASP 6.6.1", "in_general": "The crystal is relaxed with density functional theory in VASP, a plane-wave PAW code, using LAK, a meta-GGA functional, with spin. DFT starts from a learned potential's guess (PET-MAD or PET-OMat) where that lies near the starting structure, and from the starting structure too where the guess goes far. A few collinear magnetic orders are tried wherever a moment survives, and the relaxation keeps the starting symmetry unless such an order lowers it. All this is at 0 K, for perfectly ordered crystals, without zero-point energy, spin–orbit coupling, a Hubbard U or long-range dispersion forces. VASP gives the energies, forces and stresses, and our own optimiser moves the atoms and the cell, with the stress corrected for the finite cutoff."}, "structure": {"cell": {"a": 8.627, "b": 6.703, "c": 4.785}, "sites": [["Li", "4a", 0, 0, 0], ["Cl", "4c", 0.1824, 0.25, 0.4699], ["O", "4c", 0.1312, 0.25, 0.7578], ["O", "4c", 0.3512, 0.25, 0.4578], ["O", "8d", 0.1274, 0.0727, 0.3334]], "relaxed_in": "LAK", "starting_structure": "a measured one from the Crystallography Open Database", "before_relaxation": {"space_group": "Pnma", "cell": {"a": 8.657, "b": 6.913, "c": 4.832}, "sites": [["Li", "4a", 0, 0, 0], ["Cl", "4c", 0.1826, 0.25, 0.4581], ["O", "4c", 0.129, 0.25, 0.7395], ["O", "4c", 0.3499, 0.25, 0.4533], ["O", "8d", 0.1291, 0.0793, 0.3211]]}}, "values": {"volume_Å3_per_atom": 11.53, "density_g_per_cm3": 2.55, "formation_energy_eV_per_atom": -0.654, "band_gap_eV": 7.05, "least_direct_gap_eV": 7.11, "magnetic_order": "none"}, "measured": ["Measured at an unlisted temperature: a = 8.657 Å, b = 6.913 Å and c = 4.832 Å (Wickleder, Zeitschrift für anorganische und allgemeine Chemie 629, 1466, 2003; COD 1536552). The relaxed volume is 4.3% smaller. In the measured cell, the relaxed fractional coordinates put every atom within 0.09 Å of its measured place."], "notes_on_the_results": {"notes": ["Relaxed LiClO₄: space group Pnma, 24 atoms in the primitive cell, 11.53 Å³ per atom, 2.55 g/cm³", "Neighbours: Li has 6 O (2 at 2.00, 2 at 2.12 and 2 at 2.33 Å) [LiO₆ octahedron, uneven bonds, angles 77 to 103°]. Cl has 4 O (2 at 1.44, 1 at 1.45 and 1 at 1.46 Å). O1 has 1 Cl at 1.45 Å and 2 Li at 2.33 Å. O2 has 1 Cl at 1.46 Å and 2 Li at 2.12 Å. O3 has 1 Cl at 1.44 Å and 1 Li at 2.00 Å. The shortest Li–Li distance is 3.35 Å.", "Formation energy: −0.654 eV per atom, from bcc Li (space group Im-3m), Cl₂ molecules and O₂ molecules.", "Magnetism: no moments survive from a start with parallel spins.", "Band gap (LAK): 7.05 eV, indirect, from the zone-boundary point k = (0, 0.5, 0) to Γ. The least direct gap is 7.11 eV, at Γ. Here k is in the reciprocal axes of the conventional cell."]}, "run_times": {"this_calculation": ["The learned potential PET-MAD, first guess at the structure, which DFT may not use (24 atoms): 15 s on 4 vCPUs (AMD EPYC).", "VASP, LAK single point (24 atoms, 24 k-points, spin-polarised, light settings): 9.2 min on 4 vCPUs (AMD EPYC).", "VASP, LAK single point (24 atoms, 80 k-points): 5.3 min on 16 vCPUs (AMD EPYC).", "The learned potential PET-OMat, finite-difference Hessian to precondition DFT's relaxation (24 atoms): 8 s on 4 vCPUs (Intel Xeon).", "VASP, LAK relaxation (24 atoms, 24 k-points, 3 steps): 4.5 min on 16 vCPUs (AMD EPYC).", "VASP, LAK single point with band energies (24 atoms, 36 k-points, bands at 85 k-points): 7.3 min on 16 vCPUs (Intel Xeon).", "Together these used 5.2 vCPU-hours."]}}